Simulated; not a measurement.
{"title": "A matched pair for the selective deposition of In₂O₃: InMe₃, with no inhibitor, on Mo(110) and on HfO₂", "precursor": "InMe₃ [trimethylindium]", "series": ["Selective deposition: each precursor, with no inhibitor, on two surfaces. The first is bare Mo(110), and the second is amorphous HfO₂ with 6.7 OH per nm²"], "method": "Plane-wave PAW DFT, on periodic slabs. Learned potentials quenched any glass and proposed the poses and paths, and r²SCAN+rVV10 refined the lowest, so it gives the structures, bond lengths and charges. The other functionals' energies are single points on those structures, with hybrids only where the slab has a gap. A lower pose or path may exist, and only a few sorts of first reaction were searched.", "known_errors": "Such calculations failed our test of whether they predict a measured selectivity. A kinetic rule, which we fixed beforehand, turned their energies into a call of growth on one surface, on the other, or with no selectivity. It was right for 22 of 50 published cases (44%), where always saying “no selectivity” is right for 25. Of the 25 selective cases it got 6 and had 3 backwards, and it called 9 of the other 25 selective. Where all the functionals agreed it was right for 19 of 38. On 24 further cases it got 11, as does that same guess. This tests the slabs, the energies and that rule together, and says nothing of any one energy's accuracy. The simpler comparisons of rates that are given here weren't tested themselves, and neither they nor the methods' agreement should be read as a forecast of whether or where a film grows. Each surface is one small, ideal patch, which is taken to stay as it is. A rate is that of the most reactive site that was found, however scarce, so a face with few such sites can seem as reactive as one with many. Steps, grain boundaries, dirt, later reactions, the precursor's decomposition in the gas and the growth of nuclei are left out, so a ratio of first steps' rates isn't a film's selectivity. This method's transition states missed our check against measurements: r²SCAN+rVV10 put 18 of 19, mostly of small molecules on silicon and metals, lower against the gas than experiments do, and was off by 0.38 eV on average (76% of their mean size, or 3.7 decades in a rate at 250 °C), and rev-vdW-DF2 by 0.30 eV (59%). A second check judged r²SCAN+rVV10's mean errors by pass marks that we fixed beforehand. Its measurements are mostly of small molecules, and its desorptions mostly of weakly bound ones, near 200 K. The 55 free-energy barriers to desorption from metals were 22% off, mostly too high, which passes, but is no better than guessing one value for all (rev-vdW-DF2 was 30% off, mostly too low, and misses). Without Au and Ag r²SCAN+rVV10's error is 32%, which would miss. The 31 on bare oxides and graphite were 18% off, which passes (rev-vdW-DF2 was 29% off, and misses). The 20 prefactors of desorption were 1.5 decades off, mostly too high, which only just passes, but is no better than guessing one value for all. The 16 free-energy barriers to a first reaction on metals were 26% off, mostly too low, which misses (rev-vdW-DF2 was 26% off, mostly too low, and misses). The 14 free-energy barriers to a layer's decomposition on metals were 51% off, mostly too high, which misses, and is no better than guessing one value for all (rev-vdW-DF2 was 50% off, and misses). The worst was four times too high, in a perfect layer that left its fragments no free site, and 3 more layers gave no value. The 10 chances that a precursor reacts at a collision were 4.2 decades off, too high in 8, which misses, and is no better than guessing one value for all (rev-vdW-DF2 was 4.0 decades off, too high in 8, and misses). About half of those references are our estimates from the dose that saturates a face, whereas the calculation is for its best site. The 12 chances that H₂ or CH₄ reacts at a collision with a metal were 1.6 decades off, too high in 12, which passes (rev-vdW-DF2 was 1.0 decades off, too high in 10, and passes). The 43 full layers' densities were 27% off, which misses. On metals the outcome was right for 42 of 43 molecules that react on heating, and 18 of 27 that leave whole, which misses. Another 5 of its slowest cases hadn't ended. No rate was checked for a precursor of Mo, Ru or Hf, on a native oxide, or for any precursor on a layer.", "definitions": "Energies are electronic ones, in eV, with no zero-point term. A binding energy, a top and a reaction energy count from the surface and the molecule apart, and are negative where they lie lower. A reaction's top is its highest saddle, or what stands in for one, and its products may lie higher still. Its barrier is that top above the whole molecule's bound state, as it's given. No barrier was searched between that state and the gas or a path's start, so the desorption barrier is taken as the binding's size. A reaction's values are those of the site where its path was followed, and its product may lie lower at another. A table of the fastest reaction's rates takes each method's own fastest at each temperature. A star marks what is bound to the surface, and ·H a molecule or ligand that has taken up a hydrogen.", "rates": {"about": "Rates are by transition-state theory, from each named method's energies on r²SCAN+rVV10's structures, with a value for each temperature. The spread is the range of the methods' logarithms. rev-vdW-DF2 and optB88-vdW are close kin, so their agreement shows little. Gases are ideal, with their translation, rigid rotation, symmetry number and spin. Calculated vibrations are r²SCAN+rVV10's harmonic ones, of the whole molecule and of the surface's light atoms that it engages. A small imaginary one counts as real, and any under 50 cm⁻¹ is raised to that. Estimated vibrations come from a rule of ours, which turns a gas's rigid motions into soft vibrations and is fitted to calculated ones, so their prefactors are only typical ones. On 919 calculated states, most of them outside that fit, it misses the free energy's thermal part by 12% on average (about 13-fold in a rate at 280 °C), and by far more with bulky ligands, so it's shifted to match a like calculated state where there is one. Every site is taken to cover 0.2 nm², to match the calculated one, to ignore its neighbours and to trap each molecule that strikes it while it's empty. Desorption follows from that by detailed balance. “At once” marks a constant over kT/h, about 10¹³ s⁻¹, where this theory fails and no spread is given. A reaction's rate is how fast an unreacted site is converted for good, if that were its only reaction. A product can fall back until its by-product leaves, or until a further step uses it up, which is assumed to take a second. Only the time that a site spends unreacted is counted, so a rate can exceed that step's. A reaction with no barrier, whose product lies below the bound molecule, is taken straight from the gas, with no wait as that molecule, so its rate is an upper limit. The rate includes the wait for a molecule, so it can't exceed the collisions, and methods that all reach that limit may still differ on the barrier. Tunnelling, other conformers and a weakly bound molecule's free gliding are left out, so the spread isn't the whole error. These are single steps on an ideal face, and not rates of growth.", "celsius": [150, 250, 350], "pressures_Pa": {"precursor": 10}}, "surfaces": {"Mo(110)": {"is": "bare Mo(110)", "work_function_eV": {"r²SCAN+rVV10": 4.74}}, "HfO₂": {"is": "amorphous HfO₂ with 6.7 OH per nm²", "note": "This is one patch of 1.2 nm² of one glass, whose sites differ from each other and from other patches'.", "slab's_band_edges_from_the_vacuum_eV": {"r²SCAN+rVV10": {"highest_filled": -5.69, "lowest_empty": -1.4}, "HSE06-D3(BJ)": {"highest_filled": -6.39, "lowest_empty": -1.07}}}}, "precursor_on_the_clean_surfaces": {"HfO₂": {"cell": "1.19 nm², 105 atoms before the gas, 1×1 k-points and 540 eV", "whole_molecule": {"held_by": "1 bond between its In and the face's O", "shortest_distances_Å": {"its In to the face's O": 2.34}, "bader_charge_of_the_bound_molecule_e": -0.05, "binding_energy_eV": {"r²SCAN+rVV10": -1.26, "rev-vdW-DF2": -0.95, "optB88-vdW": -1.16, "HSE06-D3(BJ)": -1.37, "ωB97M-V": -1.26, "spread": "0.42 eV (33%)"}, "vibrations": "calculated", "desorption": {"log10_prefactor_per_second_at_250_C": 18.3, "log10_rate_constant_per_second": {"r²SCAN+rVV10": [4.5, 7.1, 8.9], "rev-vdW-DF2": [8.1, 10.1, 11.4], "optB88-vdW": [5.7, 8.1, 9.7], "HSE06-D3(BJ)": [3.1, 6.0, 8.0], "ωB97M-V": [4.5, 7.2, 8.9], "spread": [5.0, 4.1, 3.4]}}}, "fastest_reaction_by_r²SCAN+rVV10_at_250_C": {"equation": "O–H* + InMe₃ → O–InMe₂* + CH₄", "sort": "exchange of its Me with the face's O–H", "lengths_at_its_top_Å": {"O–H, parting": 1.23, "In–C, parting": 2.45, "H–C, forming": 1.4, "In–O, forming": 2.2}, "barrier_eV": {"r²SCAN+rVV10": 0.43, "rev-vdW-DF2": 0.4, "optB88-vdW": 0.42, "HSE06-D3(BJ)": 0.54, "ωB97M-V": 0.67, "spread": "0.27 eV (63%)"}, "top_eV": {"r²SCAN+rVV10": -0.82, "rev-vdW-DF2": -0.56, "optB88-vdW": -0.74, "HSE06-D3(BJ)": -0.84, "ωB97M-V": -0.59, "spread": "0.28 eV (34%)"}, "reaction_energy_with_the_by_product_in_the_gas_eV": {"r²SCAN+rVV10": -1.91, "rev-vdW-DF2": -1.68, "optB88-vdW": -1.85, "HSE06-D3(BJ)": -1.9, "ωB97M-V": -1.8, "spread": "0.23 eV (12%)"}, "desorption_barrier_of_the_by_product_eV": {"r²SCAN+rVV10": 0.12, "rev-vdW-DF2": 0.08, "optB88-vdW": 0.14, "HSE06-D3(BJ)": 0.13, "ωB97M-V": 0.12, "spread": "0.06 eV (50%)"}, "vibrations": "calculated", "log10_prefactor_per_second_at_250_C": 12.5}, "log10_rate_of_the_fastest_reaction_per_site_per_second": {"r²SCAN+rVV10": [4.3, 4.3, 4.2], "rev-vdW-DF2": [4.3, 3.8, 3.0], "optB88-vdW": [4.3, 4.2, 4.0], "HSE06-D3(BJ)": [4.3, 4.3, 4.2], "ωB97M-V": [4.3, 3.9, 3.2], "spread": [0.0, 0.5, 1.2]}, "other_reactions": [{"equation": "InMe₃ → InMe₂* + Me*", "doubts": ["Some of these results are doubtful; see the notes after them."], "r²SCAN+rVV10": {"top_eV": -0.93, "reaction_energy_eV": -1.05}, "notes_on_the_results": {"doubts": ["At 250 °C its product mostly falls back.", "Its saddle is very loose, or another motion's."]}}]}}, "comparison": {"about": "These are calculated steps on ideal slabs, and no forecast of whether or where a film grows, even where the methods agree. A rule that we built on such steps called 22 of 50 published cases of selective deposition rightly (44%), where always saying “no selectivity” gets 25. What follows comes from the same states as the rates above. The precursor's uptake is how often an empty site gains it for at least a second. Where the bound molecule stays that long, every collision is assumed to count, less any that a calculated saddle before that state turns back. Otherwise it's the collisions times the chance of its likeliest reaction that leaves its central atom there. It has a range where a product can fall back or carry that atom off, or where the whole molecule, if it ignored its neighbours, would fill most sites but leaves within a second, as the further step that uses that state up takes a second or no time. Where r²SCAN+rVV10 has a by-product leave within that second, its calculated exit is the further step, and gives no range.", "log10_of_the_precursor's_uptake_on_Mo(110)_over_that_on_HfO₂": {"r²SCAN+rVV10": [0.0, 0.0, 0.0], "rev-vdW-DF2": [0.0, 0.5, 1.2], "optB88-vdW": [0.0, 0.0, 0.2], "spread": [0.0, 0.5, 1.2]}, "at_250_C": "By r²SCAN+rVV10, on Mo(110) the precursor is taken up by reacting (InMe₃ → InCH₃* + CH₃* + CH₃*, in which further bonds part too), at about 10^4 s⁻¹. On Mo(110) DFT didn't search for a barrier on the way to that path's start, so the rate may be too high. On HfO₂ the precursor is taken up by reacting (O–H* + InMe₃ → O–InMe₂* + CH₄), at about 10^4 s⁻¹. Its calculated uptake is within tenfold on the two by all 3 methods. It's over 1 s⁻¹ on both by all 3 methods."}, "run_times": {"about": "Measured hours of all the calculations that this pair draws on, most of which other records share. A card is a GPU.", "programs": ["dft", "dft", "PET-MAD-S 1.6.0", "simple-dftd3 1.7"], "r²SCAN+rVV10": {"core_hours": 250.93}, "rev-vdW-DF2": {"core_hours": 11.37}, "optB88-vdW": {"core_hours": 7.67}, "HSE06-D3(BJ)": {"core_hours": 32.19, "card_hours": 0.01}, "ωB97M-V": {"core_hours": 70.14, "card_hours": 0.01}, "searches, and other runs": {"core_hours": 77.79, "card_hours": 0.07}}}